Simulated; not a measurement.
{"formula": "MgO", "space_group": "Ibam", "property": "band gap under pressure", "method": {"name": "r²SCAN, from cells of slightly less and more volume with the shape and atoms relaxed, at 0 K", "program": "dft", "known_error": "In our tests of r²SCAN on nine mostly stiff crystals without moments, the gap's dE/d ln V was on average 1.0 eV from the measured one and its dE/dP 7 meV per GPa, though a soft crystal's error per GPa can be many times that."}, "notes": ["The remaining notes are on the crystal's structure and ground state.", "The gap in r²SCAN is typically 20 to 30% too narrow, by our tests."], "structure": {"cell": {"a": 6.083, "b": 21.391, "c": 4.168}, "sites": [["Mg", "8j", 0.165, 0.1282, 0], ["Mg", "8j", 0.1657, 0.2906, 0], ["Mg", "8j", 0.1671, 0.4524, 0], ["O", "8j", 0.1656, 0.8717, 0], ["O", "8j", 0.1658, 0.7094, 0], ["O", "8j", 0.1713, 0.5475, 0]], "relaxed_in": "r²SCAN", "starting_structure": "a calculated one from the Alexandria database"}, "values": {"gap_slope_with_pressure_meV_per_GPa": 31.8, "gap_slope_with_log_volume_eV": -3.98, "least_direct_gap_slope_with_log_volume_eV": -3.98, "hydrostatic_bulk_modulus_GPa": 125}, "measured": ["Measured on MgO (periclase, Fm-3m): bulk modulus 160 GPa (single crystal, 298 K, adiabatic).", "Measured on MgO (phase not stated): bulk modulus 164.6 GPa (single crystal, 73 K, from single-crystal elastic constants).", "Measured on MgO (Fm-3m): bulk modulus 160.3 GPa (isothermal)."], "ground_state": {"method": "r²SCAN", "program": "dft", "energy_above_hull_meV_per_atom": 91, "band_gap_eV": 3.84, "magnetic_order": "none"}, "notes_on_the_results": {"notes": ["With 2% less and more volume (steps of 0.02 in ln V), and the shape and atoms relaxed, the pressure changes by +2.58 and −2.43 GPa, which is a bulk modulus of 125 GPa. Each 1% of volume changes a by 0.59%, b by 0.14% and c by 0.27%.", "The r²SCAN gap changes by +80 meV when squeezed and by −79 meV when stretched, so dE/d ln V is −3.98 eV and dE/dP is 31.8 meV per GPa.", "The gap stays direct, so the least direct gap has nearly the same slope.", "The remaining notes are on the crystal's structure and ground state.", "The crystal lies 91 meV per atom above another structure of this formula, a measured one (COD 9006768) in space group Fm-3m."]}, "run_times": {"this_property": ["r²SCAN relaxation in a fixed cell, 8 runs (24 atoms, 200 k-points): from 7 s (1 step) to 21 s (2 steps) on 16 vCPUs, summing to 99 s.", "r²SCAN single point with band energies, 3 runs (24 atoms, bands at 39 k-points): from 7 s (40 k-points) to 8 s (36 k-points) on 16 vCPUs, summing to 22 s.", "Together these used 32 vCPU-minutes."]}}